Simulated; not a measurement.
{"formula": "Y6C2NTe3", "space_group": "C2/m", "property": "electric field gradients and quadrupole couplings", "method": {"name": "r²SCAN", "program": "dft", "known_error": "In our tests on 74 crystals, 83 quadrupole couplings of various elements lay typically 10% from the measured ones, and within 25% four times in five, though small ones can be far off."}, "notes": ["The gradients are for atoms at rest. Vzz is the tensor's principal value of largest size. A coupling is the size of eQVzz/h, for the isotope's tabulated quadrupole moment Q (Stone, IAEA, INDC(NDS)-0833, 2021). A site's number counts its element's sites in the structure's order.", "Spin–orbit coupling is left out, which can move the gradients at and beside Te. In our tests it moved some heavy elements' by next to nothing, and Bi's in Bi₂Se₃ by over half."], "caution": "Some of these results are doubtful; see the notes after them.", "values": {"sites": {"Y1": {"Vzz_1e21_V_per_m2": 3.28, "asymmetry": 0.62}, "Y2": {"Vzz_1e21_V_per_m2": 3.3, "asymmetry": 0.63}, "C": {"Vzz_1e21_V_per_m2": 0.2, "asymmetry": 0.02}, "N": {"Vzz_1e21_V_per_m2": 0.02}, "Te1": {"Vzz_1e21_V_per_m2": 12.1, "asymmetry": 0.06}, "Te2": {"Vzz_1e21_V_per_m2": 12.0, "asymmetry": 0.04}}}, "structure": {"cell": {"a": 6.621, "b": 11.466, "c": 7.269, "beta": 107.65}, "sites": [["Y", "4i", 0.2708, 0, 0.8119], ["Y", "8j", 0.2291, 0.1667, 0.1878], ["C", "4g", 0, 0.3333, 0], ["N", "2a", 0, 0, 0], ["Te", "2d", 0, 0.5, 0.5], ["Te", "4h", 0, 0.167, 0.5]], "relaxed_in": "r²SCAN", "starting_structure": "a calculated one from the Alexandria database"}, "ground_state": {"method": "r²SCAN", "program": "dft", "energy_above_hull_meV_per_atom": 46, "magnetic_order": "none"}, "notes_on_the_results": {"notes": ["At N, a coarser mesh of k-points changes the gradient by 30%.", "By Löwdin's projections, N's p orbital along the axis of Vzz holds 1.43 electrons, and the two across it 1.42 each on average. These counts move charge from anions to cations, so they compare only between sites with like neighbours, and to about 0.03 electron. In our tests an imbalance of under 0.2 electron followed the gradient poorly.", "At Y1, Y2, C, Te1 and Te2, a coarser mesh of k-points may change the gradient by up to a quarter, or by 0.04 × 10²¹ V/m² where it is small.", "At N the asymmetry comes out as 0.78, with Vzz at 56° to its shortest bond (to Y), and 14N's coupling and highest NQR line as 0.012 and 0.011 MHz. Only Vzz is given as a value, and it shows only that the gradient is near zero, since in a metal so small a one may be mostly the k-mesh's noise."]}, "run_times": {"this_property": ["r²SCAN single point with electric field gradients, 2 runs (12 atoms): 14 s (360 k-points) and 24 s (800 k-points) on 16 vCPUs (AMD EPYC).", "r²SCAN single point (12 atoms, 360 k-points): 20 s on 16 vCPUs (AMD EPYC).", "Together these used 15 vCPU-minutes."]}}